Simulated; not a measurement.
{"formula": "CH4N2S", "space_group": "Pnma", "property": "band gap", "method": {"name": "HSE06, without phonons or spin–orbit coupling, but for the values that name the coupling", "program": "dft", "known_error": "In our tests on crystals of molecules or rare-gas atoms, HSE06's gap was 2 to 4.6 eV narrower than our G₀W₀'s and 3.8 narrower than one measured band gap, though 0.3 above one edge of absorption."}, "notes": ["HSE06's band edges were sought on its k-mesh, at points where the ground state's bands lie at or near their edges, and where its own levels pointed to a narrower gap. So a place that symmetry doesn't fix is usually taken from those bands, and is only rough.", "Coordinates of k are in the reciprocal axes of the conventional cell."], "values": {"band_gap_eV": 4.43, "gap_type": "indirect", "valence_top_at": "zone-boundary point k = (0, 0.5, 0.5)", "conduction_bottom_at": "near k = (0, 0, 0.38)", "least_direct_gap_eV": 4.46, "least_direct_gap_at": "near k = (0, 0, 0.43)", "band_gap_with_spin_orbit_eV": 4.42}, "structure": {"cell": {"a": 7.338, "b": 8.417, "c": 5.365}, "sites": [["C", "4c", 0.0992, 0.25, 0.1677], ["H", "8d", 0.0922, 0.009, 0.2133], ["H", "8d", 0.1817, 0.1171, 0.4632], ["N", "8d", 0.1367, 0.1142, 0.2847], ["S", "4c", 0.5094, 0.25, 0.6267]], "relaxed_in": "r²SCAN+rVV10", "starting_structure": "a measured one from the Crystallography Open Database"}, "ground_state": {"method": "r²SCAN+rVV10", "program": "dft", "energy_above_hull_meV_per_atom": 20, "band_gap_eV": 3.64, "magnetic_order": "none"}, "notes_on_the_results": {"notes": ["The gap with spin–orbit coupling is HSE06's, less the 0.01 eV that the coupling takes from the gap in r²SCAN on this structure.", "The remaining notes are on the crystal's structure and ground state.", "Its volume ends 8% smaller than in the measured structure from which it began. The calculation leaves out thermal and zero-point expansion."]}, "run_times": {"this_property": ["HSE06 single point with band energies (32 atoms, 16 k-points, bands at 2 k-points): 12 s on 16 vCPUs (AMD EPYC).", "r²SCAN single point, 2 runs (32 atoms): 7 s (45 k-points) and 10 s (120 k-points) on 4 vCPUs.", "r²SCAN single point with band energies, 2 runs (32 atoms, 45 k-points): 6 s (bands at 21 k-points) and 11 s (bands at 65 k-points) on 16 vCPUs.", "r²SCAN single point with band energies (32 atoms, 45 k-points, bands at 22 k-points): 7 s on 4 vCPUs (Intel Xeon 6975P-C).", "r²SCAN+SOC single point with band energies (32 atoms, 45 k-points, with a search for the band edges over many further k-points): 13 s on 16 vCPUs (AMD EPYC).", "Together these used 13 vCPU-minutes.", "Of these, the runs added for a study of the band edges with spin–orbit coupling (methods run: r²SCAN, r²SCAN+SOC) used 9.6 vCPU-minutes.", "A calculation may also rest on runs that weren't added for it."]}}